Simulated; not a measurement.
{"formula": "YTaPt6", "space_group": "P4/mmm", "property": "relaxed structure and formation energy", "method": {"name": "r²SCAN", "program": "our DFT code", "known_error": "On alloys and other crystals with few anions or none in our tests, it missed measured formation enthalpies by 0.05 eV per atom and volumes by 1.5% on average. Its competing phases and elements may have used one too. Put on one zero, their energies agreed within 0.13 meV per atom in nine of ten, but about one magnetic run in fifty ended in another state."}, "notes": ["A learned potential took the relaxation's first steps, and DFT finished it. No distortion of lower symmetry was looked for, except any that an order of spins or orbitals brings, so the crystal may be unstable against one.", "The values with spin–orbit coupling rest on a further run, with no atom moved. All the others leave it out. In our tests on six compounds, our DFT code and VASP differed by 0.01 eV per atom on average in the coupling's effect on the formation energy.", "The hull is built from a list of measured and predicted phases of these elements, in the same method. Most of those were relaxed by a learned potential and then loosely by DFT, which in a few left the potential's cell as it was.", "In our tests the cohesive energies of 22 transition metals missed by 0.4 eV per atom on average, and a compound carries its elements' errors in proportion.", "The states at the Fermi level are averaged over about 0.1 eV.", "A label such as Pt1 counts that element's sites, in the structure's order.", "The formation energy is relative to hcp Y (ferromagnetic in r²SCAN, unlike the real metal; the moments lower that metal by about 40 meV per Y atom), bcc Ta and fcc Pt.", "Our list of phases has no other structure of this formula, so none was compared."], "values": {"formation_energy_eV_per_atom": -0.922, "energy_above_hull_meV_per_atom": 6, "cohesive_energy_eV_per_atom": 6.69, "band_gap_eV": 0.0, "states_at_fermi_level_per_eV_per_atom": 0.13, "unenhanced_sommerfeld_coefficient_mJ_per_K2_per_mol_of_atoms": 0.3, "density_g_per_cm3": 18.22, "volume_Å3_per_atom": 16.4, "magnetic_order": "none", "formation_energy_with_spin_orbit_eV_per_atom": -0.892, "band_gap_with_spin_orbit_eV": 0.0, "states_at_fermi_level_with_spin_orbit_per_eV_per_atom": 0.12, "dimensions_of_bonding": 3, "is_polar": false, "nearest_neighbours_Å": {"Pt–Pt": 2.77, "Ta–Pt": 2.77, "Y–Pt": 2.85}, "neighbours": {"Y": "12 Pt (4 at 2.85 and 8 at 2.94 Å) [cuboctahedron]", "Ta": "12 Pt (8 at 2.77 and 4 at 2.85 Å) [cuboctahedron]", "Pt1": "4 Y at 2.85 Å and 8 Pt at 2.94 Å [cuboctahedron]", "Pt2": "8 Pt at 2.77 Å and 4 Ta at 2.85 Å [cuboctahedron]", "Pt3": "2 Ta at 2.77 Å, 8 Pt (2 at 2.77, 4 at 2.85 and 2 at 2.94 Å) and 2 Y at 2.94 Å [cuboctahedron]"}, "lowest_mixture_of_other_formulas": [{"formula": "Y2TaPt9", "space_group": "P4/mmm", "share_of_atoms": 0.75, "formation_energy_eV_per_atom": -0.982, "structure_is_from": "Alexandria"}, {"formula": "TaPt3", "space_group": "P2_1/m", "share_of_atoms": 0.25, "formation_energy_eV_per_atom": -0.769, "structure_is_from": "the Materials Project"}], "energy_above_that_mixture_meV_per_atom": 6}, "structure": {"cell": {"a": 4.031, "c": 8.078}, "sites": [["Y", "1a", 0, 0, 0], ["Ta", "1b", 0, 0, 0.5], ["Pt", "1c", 0.5, 0.5, 0], ["Pt", "1d", 0.5, 0.5, 0.5], ["Pt", "4i", 0, 0.5, 0.2656]], "relaxed_in": "r²SCAN", "before_relaxation": {"source": "a calculated one from the Alexandria database", "space_group": "P4/mmm", "cell": {"a": 4.062, "c": 8.134}, "sites": [["Y", "1a", 0, 0, 0], ["Ta", "1b", 0, 0, 0.5], ["Pt", "1c", 0.5, 0.5, 0], ["Pt", "1d", 0.5, 0.5, 0.5], ["Pt", "4i", 0, 0.5, 0.2655]]}}, "notes_on_the_results": {"notes": ["The relaxed crystal is itself among the listed phases, one from Alexandria.", "No lower state came from starting with parallel spins.", "Its electrons could fill whole bands, but these overlap the next by at least 0.72 eV."]}, "run_times": {"relaxation_and_ground_state": ["The learned potential PET-MAD, first guess at the structure, which DFT may not use (8 atoms): 17 s on 4 vCPUs (Intel Xeon).", "Our DFT code, r²SCAN single point, 5 runs (8 atoms): from 9 s (64 k-points, spin-polarised) to 19 s (648 k-points) on 4 vCPUs (AMD EPYC), summing to 68 s.", "Our DFT code, r²SCAN relaxation (8 atoms, 294 k-points, 5 steps): 20 s on 4 vCPUs (AMD EPYC).", "Our DFT code, r²SCAN relaxation (8 atoms, 648 k-points, 3 steps): 9 s on 16 vCPUs (AMD EPYC).", "Our DFT code, r²SCAN single point with band energies, 3 runs (8 atoms, 384 k-points): from 12 s (bands at 13 k-points) to 21 s (bands at 160 k-points) on 4 vCPUs (AMD EPYC), summing to 47 s.", "Our DFT code, r²SCAN single point with band energies (8 atoms, 384 k-points, bands at 514 k-points): 14 s on 16 vCPUs (AMD EPYC).", "Our DFT code, r²SCAN single point with density of states (8 atoms, 144 k-points, 1,152-point k-mesh for the density of states): 16 s on 4 vCPUs (AMD EPYC).", "Our DFT code, r²SCAN+SOC single point with density of states (8 atoms, 144 k-points, 1,152-point k-mesh for the density of states): 19 s on 16 vCPUs (AMD EPYC).", "Together these used 22 vCPU-minutes."]}}